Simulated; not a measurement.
{"title": "On MnCl₂(10-14), one Mn atom takes 2 CH₃COO in exchange for the surface's halide", "sort": "ligand exchange", "process": "A model of a step in thermal atomic layer etching. Materials and reagents are varied systematically, so this pair needn't be a known or workable etch.", "surface": "MnCl₂(10-14). The reacting atom is one of the top Mn atoms, chosen for its low coordination. It starts with 5 Cl as neighbours, of which no Cl is terminal.", "notation": "Each energy is that of its equation's right side less the left, so it's negative where energy is released. What isn't in square brackets is a gas.", "series": [{"series": "On chlorides, heavier halides and chlorinated surfaces, a metal atom takes 2 CH₃COO in exchange for the surface's halide", "what_changes": "the surface", "here": "MnCl₂(10-14)"}, {"series": "On the (10-14) face of a dichloride of the CdCl₂ type, a metal atom takes 2 CH₃COO in exchange for the surface's halide", "what_changes": "the compound", "here": "MnCl₂"}, {"series": "On MnCl₂(10-14), one Mn atom takes 2 of an anionic ligand in exchange for the surface's halide", "what_changes": "the ligand", "here": "CH₃COO"}, {"series": "On MnCl₂(10-14), one Mn atom takes one CH₃COO after another", "what_changes": "their number", "here": 2}, {"series": "On chlorides, heavier halides and chlorinated surfaces, a metal atom takes as many CH₃COO as its valence", "what_changes": "the surface", "here": "MnCl₂(10-14)"}], "method": {"slab": "The slab was cut from the crystal, at r²SCAN+rVV10's lattice, as a stoichiometric and nonpolar one whose ending the learned potential PET-MAD chose. Both its sides were relaxed in r²SCAN+rVV10 before its lowest atoms were held. Its ions start in high spin, all parallel. The searches for lower electronic states keep that order, and no Hubbard U is used. For this record DFT relaxed all but the 18 held atoms of the slab's 72 (Mn₂₄Cl₄₈), in a periodic cell of 13.15 by 13.15 Å at 66° (1.58 nm²) that is 27.5 Å high.", "dft": "Plane-wave PAW DFT in our DFT code, with a cutoff of 570 eV (around which the plane waves fade out), the Γ point alone, Gaussian smearing of 0.02 eV and a dipole correction. Each gas is one molecule in a box, at the same cutoff. Structures were converged on r²SCAN+rVV10's own forces, to 0.03 eV/Å unless a doubt says otherwise, by our optimiser, in which a learned potential only chooses the next point. Each energy is then a single point with a search for lower electronic states, magnetic ones included. The values in HSE06-D3(BJ), rev-vdW-DF2, RPBE and ωB97M-V are such single points on r²SCAN+rVV10's structures, and not those methods' own minima or saddles. RPBE has no dispersion term, so can put a state that dispersion binds, as it does a large adsorbed molecule, far too high.", "search": "Each changed surface was searched with the potential PET-MAD-S 1.6, learned from r²SCAN without spin, with D3(BJ) added, in 144 to 480 relaxations from random starts, short hot dynamics, ligands placed anew and hops of anions. That potential was shown Mg in place of Mn. The lowest forms were then annealed and ranked again by a second learned potential, for further starts. Only forms in which every ligand is whole and bonded to the reacting atom, and no other metal atom has moved by over 1.6 Å, were counted. Those counts include a deeper search, from new starts and with more moves of anions, for the surface with 2 CH₃COO on its Mn atom and 2 Cl fewer and the surface without its Mn atom and 2 Cl. The vacancy was also searched without the limit on moves, which gained 0.1 eV at most. Molecules' shapes and spins were searched with the learned potential OrbMol-v2. DFT relaxed the lowest one or few of each, and its own lowest is given. A lower form may exist.", "crystal": "The bulk crystal is MnCl₂ in the space group R-3m, relaxed in r²SCAN+rVV10, with a 7×7×7 mesh of k-points. It starts as a ferromagnet, and its largest moment in μB ends at 4.6 in HSE06-D3(BJ), 4.6 in RPBE, 4.5 in rev-vdW-DF2, 4.6 in r²SCAN+rVV10 and 4.6 in ωB97M-V."}, "known_errors": ["This sort missed our check against the temperatures at which chlorosilanes and TiCl₄ begin to etch fluoride powders, which tests only an order. Over 17 cases, the energy of an atom's whole removal from one flat face in r²SCAN+rVV10 put 28 of 38 like pairs (74%) in the measured order, where the mark was 75% and chance gives 50%. Those cases rest on seven slabs, and no other ligand or sort of surface was tested.", "A search with twice the effort and another seed led DFT to a form of one of the changed surfaces over 0.1 eV lower in 11 of 46 repeated cases (by up to 1.33 eV). Those repeats were made without any deeper search. On halides, slabs with 1.5 to 2.1 times the atoms changed 12 cases' energies by 0.076 eV on average (2.1% of their mean size), and by at most 0.22. VASP, on the same structures and where it found the same total moments, changed 26 cases' energies by 0.035 eV on average (1.3% of their mean size), and by at most 0.18. A finer k-mesh changed 24 cases' energies by 0.007 eV on average (0.2% of their mean size), and by at most 0.08.", "With two or more ligands on the atom, one search alone can miss a far lower form. ", "Molecules and crystals passed our check of the changes between like cases, against measured or tabulated enthalpies, which include the vibrations that these energies lack. r²SCAN+rVV10's mean errors, with their shares of the enthalpies' mean size, were 0.17 eV (5%) for 19 sublimations of halides, 0.10 eV (9%) for 13 gaseous dimers and adducts, 0.31 eV (33%) for 9 gas reactions that each exchange two to four F for Cl (half of it from InF₃ alone) and 0.33 eV (35%) for 4 reactions that form gaseous acetylacetonates. In the first two groups its values mostly lie above the enthalpies. On r²SCAN+rVV10's structures the four shares were 4, 8, 50 and 52% in HSE06-D3(BJ); 11, 10, 39 and 46% in rev-vdW-DF2; 43, 42, 41 and 53% in RPBE; 4, 5, 35 and 24% in ωB97M-V.", "Energies are electronic ones, extrapolated to no smearing, with no zero-point, thermal or entropy terms and no spin–orbit coupling. They hold for this slab and coverage, and the slab's size wasn't varied for this case.", "These are differences between minima. No barrier was calculated, nor any decomposition of the ligands, and each gas is the one written molecule, though some would condense or form larger ones."], "values": [{"quantity": "energy to take up the last ligand from its acid", "definition": "[the surface with 1 CH₃COO on its Mn atom and 1 Cl fewer] + CH₃COOH → [the surface with 2 CH₃COO on its Mn atom and 2 Cl fewer] + HCl", "eV": {"r²SCAN+rVV10": 0.14, "HSE06-D3(BJ)": 0.26, "rev-vdW-DF2": 0.2, "RPBE": 0.75, "ωB97M-V": 0.13}, "agreement": "The 4 methods with dispersion agree on the sign, and span 0.13 eV, or 93% of r²SCAN+rVV10's value. RPBE, without dispersion, has the same sign as r²SCAN+rVV10."}, {"quantity": "energy for the atom to leave with its ligands", "definition": "[the surface with 2 CH₃COO on its Mn atom and 2 Cl fewer] → [the surface without its Mn atom and 2 Cl] + Mn(CH₃COO)₂", "eV": {"r²SCAN+rVV10": 2.95, "HSE06-D3(BJ)": 3.0, "rev-vdW-DF2": 2.39, "RPBE": 0.33, "ωB97M-V": 3.18}, "agreement": "The 4 methods with dispersion agree on the sign, and span 0.79 eV, or 27% of r²SCAN+rVV10's value. RPBE, without dispersion, has the same sign as r²SCAN+rVV10."}, {"quantity": "energy for the atom to leave as its plain halide", "definition": "[the starting surface] → [the surface without its Mn atom and 2 Cl] + MnCl₂", "eV": {"r²SCAN+rVV10": 2.81, "HSE06-D3(BJ)": 3.01, "rev-vdW-DF2": 2.31, "RPBE": 1.07, "ωB97M-V": 3.09}, "agreement": "The 4 methods with dispersion agree on the sign, and span 0.78 eV, or 28% of r²SCAN+rVV10's value. RPBE, without dispersion, has the same sign as r²SCAN+rVV10."}, {"quantity": "energy of the whole removal from this site", "definition": "[the starting surface] + 2 CH₃COOH → [the surface without its Mn atom and 2 Cl] + Mn(CH₃COO)₂ + 2 HCl", "eV": {"r²SCAN+rVV10": 3.13, "HSE06-D3(BJ)": 3.41, "rev-vdW-DF2": 2.68, "RPBE": 1.66, "ωB97M-V": 3.35}, "agreement": "The 4 methods with dispersion agree on the sign, and span 0.73 eV, or 23% of r²SCAN+rVV10's value. RPBE, without dispersion, has the same sign as r²SCAN+rVV10."}, {"quantity": "energy of the whole removal from the bulk crystal", "definition": "[one Mn atom's share of the bulk crystal] + 2 CH₃COOH → Mn(CH₃COO)₂ + 2 HCl", "eV": {"r²SCAN+rVV10": 2.61, "HSE06-D3(BJ)": 2.81, "rev-vdW-DF2": 2.27, "RPBE": 1.45, "ωB97M-V": 2.73}, "agreement": "The 4 methods with dispersion agree on the sign, and span 0.54 eV, or 21% of r²SCAN+rVV10's value. RPBE, without dispersion, has the same sign as r²SCAN+rVV10."}], "states": {"about": "All of these are r²SCAN+rVV10's, unless a key names another method. An atom's number is its place in the cell, and a bonded neighbour is any atom within about 1.3 times the sum of the covalent radii. Atoms' moments are Hirshfeld's. A slab's gap and edges are those of the whole thin slab at its k-points, surface states and underside included, so they aren't the material's own. Where a molecule has no bound empty level, its LUMO is a state of its box. The dipole is the whole cell's, and is positive where its positive end is on top. Numbers differ from state to state. Positions are those of the reacting atom, its ligands and their bonded neighbours, or of the atoms around a vacancy, with the vacuum along +z.", "each": [{"state": "the starting surface", "formula": "Mn₂₄Cl₄₈", "bonded_neighbours_Å": {"Mn10": "Cl62 2.41, Cl61 2.41, Cl28 2.46, Cl59 2.59, Cl60 2.59"}, "bonds_that_tie_it_to_the_surface_Å": {"Mn10": [2.41, 2.41, 2.46, 2.59, 2.59]}, "bader_charges_e": {"Mn10": 1.41}, "moments_muB": {"cell": 120.0, "Mn10": 4.63, "sizes on the other Mn": "4.61 to 4.63"}, "gap_eV": {"r²SCAN+rVV10": 2.5, "HSE06-D3(BJ)": 4.2}, "band_edges_from_the_vacuum_eV": {"r²SCAN+rVV10": {"highest_filled": -6.2, "lowest_empty": -3.71}, "HSE06-D3(BJ)": {"highest_filled": -7.09, "lowest_empty": -2.89}}, "dipole_e_Å": 0.0, "positions_Å": "Mn10 12.88 0.41 13.81; Cl28 13.06 0.14 11.37; Cl59 15.41 -0.12 13.95; Cl60 12.34 -2.12 13.95; Cl61 13.61 2.65 14.31; Cl62 10.54 0.65 14.31"}, {"state": "the surface with 1 CH₃COO on its Mn atom and 1 Cl fewer", "formula": "Mn₂₄C₂H₃O₂Cl₄₇", "other_starts_relaxed_by_dft_lie_higher_by_eV": [0.23, 0.34], "bonded_neighbours_Å": {"Mn10": "O75 2.21, Cl60 2.39, Cl61 2.40, Cl28 2.43, Cl59 2.62"}, "bonds_that_tie_it_to_the_surface_Å": {"Mn10": [2.39, 2.4, 2.43, 2.62]}, "ligands'_bonds_to_metal_atoms_Å": ["CH₃COO: O72–Mn22 2.06, O75–Mn10 2.21, O75–Mn23 2.14"], "rise_from_its_starting_place_Å": -0.16, "bader_charges_e": {"Mn10": 1.43, "O72": -1.26, "O75": -1.33, "sum over the ligands": -0.77}, "moments_muB": {"cell": 120.0, "Mn10": 4.61, "sizes on the other Mn": "4.60 to 4.63"}, "gap_eV": {"r²SCAN+rVV10": 2.45, "HSE06-D3(BJ)": 4.2}, "dipole_e_Å": 0.16}, {"state": "the surface with 2 CH₃COO on its Mn atom and 2 Cl fewer", "formula": "Mn₂₄C₄H₆O₄Cl₄₆", "other_starts_relaxed_by_dft_lie_higher_by_eV": [0.01, 0.02, 0.07], "bonded_neighbours_Å": {"Mn10": "O78 2.08, Cl59 2.37, Cl60 2.44, Cl28 2.45"}, "bonds_that_tie_it_to_the_surface_Å": {"Mn10": [2.37, 2.44, 2.45]}, "ligands'_bonds_to_metal_atoms_Å": ["CH₃COO: O71–Mn22 2.04, O74–Mn10 2.41, O74–Mn23 2.09", "CH₃COO: O78–Mn10 2.08, O81–Mn15 2.21, O81–Mn24 2.15"], "rise_from_its_starting_place_Å": 0.05, "bader_charges_e": {"Mn10": 1.46, "O71": -1.26, "O74": -1.33, "O78": -1.26, "O81": -1.33, "sum over the ligands": -1.54}, "moments_muB": {"cell": 120.0, "Mn10": 4.6, "sizes on the other Mn": "4.60 to 4.64"}, "gap_eV": {"r²SCAN+rVV10": 2.49, "HSE06-D3(BJ)": 4.21}, "band_edges_from_the_vacuum_eV": {"r²SCAN+rVV10": {"highest_filled": -5.82, "lowest_empty": -3.33}, "HSE06-D3(BJ)": {"highest_filled": -6.73, "lowest_empty": -2.51}}, "dipole_e_Å": 0.33, "positions_Å": "Mn10 12.87 0.54 13.86; Mn15 9.69 -1.52 13.55; Mn22 16.05 2.62 14.00; Mn23 15.55 -0.35 11.67; Mn24 12.44 -2.34 11.53; Cl28 13.04 0.10 11.46; Cl59 13.63 2.74 14.25; Cl60 10.44 0.67 14.12; O71 16.18 1.02 15.25; C72 15.72 -0.08 14.87; C73 15.78 -1.23 15.82; O74 15.16 -0.22 13.72; H75 16.80 -1.36 16.16; H76 15.17 -0.97 16.70; H77 15.41 -2.15 15.38; O78 12.91 -1.10 15.15; C79 12.33 -2.13 14.76; C80 12.17 -3.30 15.68; O81 11.79 -2.20 13.58; H82 13.01 -3.35 16.37; H83 11.26 -3.13 16.27; H84 12.04 -4.23 15.13"}, {"state": "CH₃COOH", "formula": "C₂H₄O₂", "bonded_neighbours_Å": {"H1": "O2 0.97"}, "bader_charges_e": {"H1": 0.59, "O5": -1.23}}, {"state": "HCl", "formula": "HCl", "bonded_neighbours_Å": {"H1": "Cl2 1.28"}, "bader_charges_e": {"H1": 0.29, "Cl2": -0.29}}, {"state": "the surface without its Mn atom and 2 Cl", "formula": "Mn₂₃Cl₄₆", "bonded_neighbours_Å": {"Cl27": "Mn22 2.41, Mn23 2.41", "Cl58": "Mn21 2.30, Mn22 2.53", "Cl59": "Mn14 2.30, Mn23 2.53", "Mn22": "Cl27 2.41, Cl58 2.53, Cl52 2.53, Cl57 2.61, Cl48 2.61, Cl46 2.66", "Mn23": "Cl27 2.41, Cl59 2.53, Cl52 2.53, Cl44 2.61, Cl55 2.61, Cl50 2.66", "Mn21": "Cl58 2.30, Cl63 2.35, Cl57 2.43, Cl56 2.44", "Mn14": "Cl59 2.30, Cl60 2.35, Cl44 2.43, Cl45 2.44"}, "moments_muB": {"cell": 115.0, "sizes on the other Mn": "4.60 to 4.63"}, "gap_eV": {"r²SCAN+rVV10": 2.47, "HSE06-D3(BJ)": 4.17}, "dipole_e_Å": 0.17, "positions_Å": "Mn14 9.83 -2.12 13.86; Mn21 16.43 2.19 13.86; Mn22 15.44 -0.28 11.58; Mn23 12.49 -2.21 11.58; Cl27 13.07 0.13 11.41; Cl58 15.49 0.10 14.08; Cl59 12.12 -2.10 14.08"}, {"state": "Mn(CH₃COO)₂", "formula": "MnC₄H₆O₄", "bonded_neighbours_Å": {"Mn1": "O2 2.08, O9 2.08, O12 2.08, O5 2.08, C3 2.41, C10 2.41"}, "bader_charges_e": {"Mn1": 1.48, "O2": -1.26, "O5": -1.26, "O9": -1.26, "O12": -1.26}, "moments_muB": {"molecule": 5.0, "Mn1": 4.66}, "homo_lumo_gap_eV": {"r²SCAN+rVV10": 3.82, "HSE06-D3(BJ)": 5.53}, "positions_Å": "Mn1 7.85 10.54 9.42; O2 6.99 11.79 10.84; C3 8.00 12.56 10.73; C4 8.08 13.82 11.52; O5 8.94 12.24 9.92; H6 7.46 14.57 11.02; H7 7.67 13.67 12.52; H8 9.10 14.19 11.57; O9 8.24 8.50 9.25; C10 7.71 8.53 8.10; C11 7.65 7.29 7.26; O12 7.24 9.63 7.65; H13 8.63 7.15 6.79; H14 7.47 6.42 7.89; H15 6.90 7.38 6.49"}, {"state": "MnCl₂", "formula": "MnCl₂", "bonded_neighbours_Å": {"Mn1": "Cl2 2.16, Cl3 2.16"}, "bader_charges_e": {"Mn1": 1.31, "Cl3": -0.66}, "moments_muB": {"molecule": 5.0, "Mn1": 4.75, "Cl2": 0.13, "Cl3": 0.13}}]}, "run_times": ["r²SCAN+rVV10 relaxation in our DFT code, with the learned potential PET-MAD choosing the steps, 11 runs (69 to 84 atoms): 179 to 1,068 s each on 16 vCPUs (AMD EPYC, Intel Xeon).", "r²SCAN+rVV10 single point in our DFT code, with a search for lower electronic states, 10 runs (69 to 84 atoms): 123 to 564 s each on 16 vCPUs (AMD EPYC, Intel Xeon, Intel Xeon 6975P-C, Intel Xeon Platinum 8259CL, Intel Xeon Platinum 8488C).", "search for low forms with the learned potential PET-MAD and D3(BJ), 7 runs (69 to 84 atoms): 584 to 1,823 s each on 16 vCPUs (AMD EPYC, Intel Xeon).", "search for low forms with the learned potential PET-MAD and D3(BJ) (72 atoms): 858 s on 32 vCPUs (AMD EPYC).", "rev-vdW-DF2 single point in our DFT code, with a search for lower electronic states, 5 runs (69 to 84 atoms): 45 to 205 s each on 16 vCPUs (AMD EPYC, Intel Xeon Platinum 8488C).", "RPBE single point in our DFT code, with a search for lower electronic states, 5 runs (69 to 84 atoms): 33 to 147 s each on 16 vCPUs (AMD EPYC, Intel Xeon, Intel Xeon Platinum 8259CL).", "HSE06-D3(BJ) single point in our DFT code, with a search for lower electronic states, 3 runs (69 to 72 atoms): 20 to 24 s each on one H200.", "ωB97M-V single point in our DFT code, with a search for lower electronic states, 2 runs (69 to 72 atoms): 53 to 66 s each on one H200.", "anneals by molecular dynamics, and relaxations with a learned potential, and not DFT, 4 runs (69 to 84 atoms): 90 to 120 s each on one shared H100.", "HSE06-D3(BJ) single point in our DFT code, with a search for lower electronic states, 2 runs (78 to 84 atoms): 20 to 33 s each on one H100.", "ωB97M-V single point in our DFT code, with a search for lower electronic states, 3 runs (69 to 84 atoms): 52 to 72 s each on one H100.", "search for a molecule's low forms with the learned potential OrbMol-v2, 4 runs (2 to 15 atoms): 9 to 146 s each on 8 vCPUs (AMD EPYC, Intel Xeon).", "r²SCAN+rVV10 relaxation of a molecule in our DFT code, with the learned potential OrbMol-v2 choosing the steps, 4 runs (2 to 15 atoms): 13 to 396 s each on 16 vCPUs (AMD EPYC, Intel Xeon).", "r²SCAN+rVV10 single point of a molecule in our DFT code, with a search for lower electronic states, 3 runs (2 to 8 atoms): 37 to 61 s each on 8 vCPUs (AMD EPYC).", "rev-vdW-DF2 single point of a molecule in our DFT code, with a search for lower electronic states, 3 runs (2 to 8 atoms): 21 to 35 s each on 8 vCPUs (AMD EPYC).", "RPBE single point of a molecule in our DFT code, with a search for lower electronic states, 3 runs (2 to 8 atoms): 9 to 20 s each on 8 vCPUs (AMD EPYC).", "HSE06-D3(BJ) single point of a molecule in our DFT code, with a search for lower electronic states, 2 runs (2 to 8 atoms): 17 to 28 s each on 8 vCPUs (AMD EPYC).", "ωB97M-V single point of a molecule in our DFT code, with a search for lower electronic states, 2 runs (2 to 8 atoms): 60 to 117 s each on 8 vCPUs (AMD EPYC).", "r²SCAN+rVV10 single point of a molecule in our DFT code, with a search for lower electronic states (15 atoms): 138 s on 16 vCPUs (Intel Xeon 6975P-C).", "rev-vdW-DF2 single point of a molecule in our DFT code, with a search for lower electronic states (15 atoms): 63 s on 16 vCPUs (Intel Xeon 6975P-C).", "RPBE single point of a molecule in our DFT code, with a search for lower electronic states (15 atoms): 39 s on 16 vCPUs (Intel Xeon).", "HSE06-D3(BJ) single point of a molecule in our DFT code, with a search for lower electronic states (15 atoms): 16 s on one H100.", "ωB97M-V single point of a molecule in our DFT code, with a search for lower electronic states (15 atoms): 31 s on one H100.", "HSE06-D3(BJ) single point of a molecule in our DFT code, with a search for lower electronic states (3 atoms): 15 s on one H200.", "ωB97M-V single point of a molecule in our DFT code, with a search for lower electronic states (3 atoms): 23 s on one H200.", "r²SCAN+rVV10 single point of the bulk crystal in our DFT code, with a search for lower electronic states (3 atoms): 7 s on 16 vCPUs (AMD EPYC).", "rev-vdW-DF2 single point of the bulk crystal in our DFT code, with a search for lower electronic states (3 atoms): 6 s on 16 vCPUs (AMD EPYC).", "RPBE single point of the bulk crystal in our DFT code, with a search for lower electronic states (3 atoms): 6 s on 16 vCPUs (AMD EPYC).", "HSE06-D3(BJ) single point of the bulk crystal in our DFT code, with a search for lower electronic states (3 atoms): 14 s on one H100.", "ωB97M-V single point of the bulk crystal in our DFT code, with a search for lower electronic states (3 atoms): 23 s on one H200."]}